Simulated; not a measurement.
{"formula": "Ta3AlN", "space_group": "Cmcm", "property": "electric field gradients and quadrupole couplings", "method": {"name": "r²SCAN", "program": "dft", "known_error": "In our tests on 74 crystals, 83 quadrupole couplings of various elements lay typically 10% from the measured ones, and within 25% four times in five, though small ones can be far off."}, "notes": ["The gradients are for atoms at rest. Vzz is the tensor's principal value of largest size. A coupling is the size of eQVzz/h, for the isotope's tabulated quadrupole moment Q (Stone, IAEA, INDC(NDS)-0833, 2021). A site's number counts its element's sites in the structure's order.", "Spin–orbit coupling is left out, which can move the gradients at and beside Ta. In our tests it moved some heavy elements' by next to nothing, and Bi's in Bi₂Se₃ by over half."], "caution": "Some of these results are doubtful; see the notes after them.", "structure": {"cell": {"a": 3.185, "b": 10.758, "c": 8.42}, "sites": [["Ta", "4c", 0, 0.042, 0.25], ["Ta", "8f", 0, 0.3652, 0.0438], ["Al", "4c", 0, 0.744, 0.25], ["N", "4a", 0, 0, 0]], "relaxed_in": "r²SCAN", "starting_structure": "a calculated one from the Alexandria database"}, "values": {"sites": {"Ta1": {"Vzz_1e21_V_per_m2": 22.1, "asymmetry": 0.26, "isotope": "181Ta", "quadrupole_coupling_size_MHz": 1697, "highest_NQR_line_MHz": 361}, "Ta2": {"Vzz_1e21_V_per_m2": 9.93, "asymmetry": 0.63, "isotope": "181Ta", "quadrupole_coupling_size_MHz": 761, "highest_NQR_line_MHz": 156}, "Al": {"Vzz_1e21_V_per_m2": -1.71, "asymmetry": 0.94, "Vzz_axis": "along c", "isotope": "27Al", "quadrupole_coupling_size_MHz": 6.07, "highest_NQR_line_MHz": 1.62}, "N": {"Vzz_1e21_V_per_m2": -1.37, "asymmetry": 0.77, "isotope": "14N", "quadrupole_coupling_size_MHz": 0.678, "highest_NQR_line_MHz": 0.638}}}, "ground_state": {"method": "r²SCAN", "program": "dft", "energy_above_hull_meV_per_atom": 74, "magnetic_order": "none"}, "notes_on_the_results": {"notes": ["By Löwdin's projections, Al's p orbital along the axis of Vzz holds 0.93 electrons, and the two across it 0.82 each on average. These counts move charge from anions to cations, so they compare only between sites with like neighbours, and to about 0.03 electron. In our tests an imbalance of under 0.2 electron followed the gradient poorly.", "At Ta1, Ta2 and N, a coarser mesh of k-points may change the gradient by up to a quarter, or by 0.04 × 10²¹ V/m² where it is small.", "Where the asymmetry is near 1, Vzz's sign and axis say little."]}, "run_times": {"this_property": ["r²SCAN single point with electric field gradients, 2 runs (10 atoms): 12 s (1,280 k-points) and 17 s (2,880 k-points) on 16 vCPUs (AMD EPYC).", "r²SCAN single point (10 atoms, 648 k-points): 27 s on 4 vCPUs (AMD EPYC).", "Together these used 9.5 vCPU-minutes."]}}